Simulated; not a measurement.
{"formula": "Y6MgCo2", "space_group": "Immm", "property": "core-level shift in X-ray photoemission", "of": {"line": "Co 2p", "reference": "CoTe₂, in space group 164"}, "method": {"name": "r²SCAN without spin–orbit coupling, with a core electron lifted to the Fermi level on one atom in a supercell of 36 atoms, and the valence electrons relaxed (ΔSCF). Our own script subtracts the reference crystal's result", "program": "VASP 6.6.1", "known_error": "Our only tests on magnets were ten lines of Fe, Co, Ni, NiO, Co₃Sn₂S₂, CuBi₂O₄ and VN (to which r²SCAN gives moments), of which divalent Cu's lay 1.5 eV below the measured one, and the others from 0.7 below to 0.4 above, while in ionic oxides without moments most lines were about 1 eV too high."}, "notes": ["A positive shift is a higher binding energy than the reference's. The initial-state part is from the level's depth in the ground state, and the screening part is positive where the hole is screened less well than in the reference. Satellites, vibrations and surfaces are left out.", "The level's depth is from the crystal's own cell, and the screening part from two runs of the supercell with the same settings, with the hole and without. There the hole's atom is a species of its own, and the others may have softer PAW files.", "The reference was calculated at its structure as relaxed in r²SCAN+rVV10.", "The remaining notes are on the crystal's structure and ground state.", "r²SCAN puts the magnetic metals Cr, Fe and Co too low in energy beside many of their compounds, so one that has been made can seem unstable, most of all where that element is among its competing phases.", "r²SCAN can give a metal moments that are too large, or that the real one lacks, and can choose the wrong order."], "caution": "Some of these results are doubtful; see the notes after them.", "values": {"binding_energy_shift_eV": null, "counted_from": "the Fermi level", "reference_counted_from": "the Fermi level"}, "structure": {"cell": {"a": 9.33, "b": 9.863, "c": 10.178}, "sites": [["Y", "8l", 0, 0.2011, 0.2365], ["Y", "8m", 0.3153, 0, 0.3243], ["Y", "8n", 0.2864, 0.182, 0], ["Mg", "2a", 0, 0, 0], ["Mg", "2c", 0.5, 0.5, 0], ["Co", "4g", 0, 0.3317, 0], ["Co", "4j", 0.5, 0, 0.1081]], "relaxed_in": "r²SCAN", "starting_structure": "a calculated one from the Alexandria database"}, "ground_state": {"method": "r²SCAN", "program": "our DFT code", "energy_above_hull_meV_per_atom": 29, "magnetic_order": "antiferromagnetic"}, "notes_on_the_results": {"notes": ["Without any hole, VASP's electrons ended with other moments or a much narrower gap, and so not in the crystal's own state. These numbers are that other state's, and aren't counted as this crystal's values.", "These are the figures that aren't counted. Co1: 777.77 eV, which is 0.29 lower than in CoTe₂: +0.02 from the level's depth in the ground state, and −0.31 from the screening of the hole. Co2: 777.90 eV, which is 0.16 lower than in CoTe₂: +0.19 from the level's depth in the ground state, and −0.34 from the screening of the hole. Their mean over the atoms is 777.84 eV, which is 0.22 lower than in CoTe₂: +0.10 from the level's depth in the ground state, and −0.33 from the screening of the hole.", "The spins were started in the crystal's antiferromagnetic order. The reference, CoTe₂, is calculated with no moments allowed, so any shift includes what the moments themselves do. The calculated moment on Co, if it is real, would split the line into a multiplet. That is left out, since the level is averaged over both spins, so a spectrum's tallest peak may lie elsewhere. The hole changes its atom's valence moment from 1.1 to 0.1 μB at Co1 and from 1.1 to 0.1 μB at Co2. A real line then has satellites, and this is the energy of its best screened part."]}, "run_times": {"this_property": ["VASP, r²SCAN ground state with its core levels, 2 runs: 1.9 min (3 atoms, 3,600 k-points) and 13 h (36 atoms, 96 k-points, spin-polarised) on 16 vCPUs (AMD EPYC).", "VASP, r²SCAN ΔSCF core-level binding energy from a ground state and a core-hole run, 3 runs: from 18 min (54 atoms, 25 k-points) to 2.0 h (36 atoms, 36 k-points, spin-polarised) on 16 vCPUs (AMD EPYC), summing to 3.1 h.", "Together these used 252 vCPU-hours.", "Its runs, timed or not, include those on its reference."]}}